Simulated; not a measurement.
{"formula": "C9H20ClO3PV", "space_group": "P-1", "property": "orbital make-up of the electronic states", "method": {"name": "r²SCAN+rVV10, with Löwdin's projections of the states", "program": "our DFT code", "known_error": "In our tests on 61 crystals, our DFT code and VASP agreed within 0.05 eV on a centre and 1 point on a share nine times in ten, but another choice of orbitals often changes a share by 10 to 60% of itself, and typically moves a centre by 0.1 eV, or by 0.3 for an early metal's d and 0.7 for a metal's p."}, "notes": ["Our DFT code projects the states on free atoms' orbitals, made orthogonal by Löwdin's method, and our own script averages over energy, so counts and shares are approximate.", "A shell's centre is the mean energy of the middle 80% of its filled states, over all its element's atoms, and its marks are the means around their 10% and 90% points. Its count includes its share of the bonds, so a formally empty shell has one too.", "Energies are from the valence-band top, and states are counted down to −12 eV. A shell may have gaps between its marks, so its centre is a mean and needn't be a level. Weight in a distant band can pull a mark far out, and the centre too.", "The shares of the highest filled and the lowest empty state are means over any states that are degenerate with them. Those within 0.3 eV can differ, since a flatter band nearby can outweigh that state.", "The rest of the states lies in shells that aren't named, such as most elements' outer s, or in no orbital, as between the atoms. Most metals' empty p shells aren't projected on, so their neighbours' counts and shares take in part of that weight.", "The remaining notes are on the crystal's structure and ground state.", "Without a U, the gap in r²SCAN+rVV10 of a compound with moments on an open d shell can be several times too narrow.", "r²SCAN+rVV10 can choose the wrong magnetic order, or give one to a crystal that really has none."], "caution": "Some of these results are doubtful; see the notes after them.", "values": {"filled_shells": {"V 3d": {"electrons_per_atom": 3.1, "centre_eV": -3.17, "lower_mark_eV": -5.8, "upper_mark_eV": 0.0}, "H 1s": {"electrons_per_atom": 0.6, "centre_eV": -5.39, "lower_mark_eV": -8.9, "upper_mark_eV": -3.5}, "C 2p": {"electrons_per_atom": 3.1, "centre_eV": -5.42, "lower_mark_eV": -8.1, "upper_mark_eV": -3.3}, "P 3p": {"electrons_per_atom": 1.8, "centre_eV": -6.14, "lower_mark_eV": -10.5, "upper_mark_eV": -2.5}, "O 2p": {"electrons_per_atom": 4.7, "centre_eV": -4.35, "lower_mark_eV": -7.6, "upper_mark_eV": -2.4}, "Cl 3p": {"electrons_per_atom": 5.6, "centre_eV": -2.61, "lower_mark_eV": -3.9, "upper_mark_eV": -1.9}}, "shares_within_0.3_eV_of_the_valence_band_top_percent": {"V 3d": 80, "Cl 3p": 10, "O 2p": 6, "C 2p": 2, "the rest": 2}, "shares_within_0.3_eV_of_the_conduction_band_bottom_percent": {"V 3d": 70, "O 2p": 21, "Cl 3p": 3, "C 2p": 2, "H 1s": 1, "P 3p": 1, "the rest": 4}, "shares_of_the_highest_filled_state_percent": {"V 3d": 82, "Cl 3p": 8, "O 2p": 7, "C 2p": 1, "the rest": 1}, "shares_of_the_lowest_empty_state_percent": {"V 3d": 68, "O 2p": 25, "Cl 3p": 1, "H 1s": 1, "P 3p": 1, "C 2p": 1, "the rest": 4}, "other_spins_edge_below_the_valence_band_top_eV": 1.7, "other_spins_edge_above_the_conduction_band_bottom_eV": 0.23, "top_and_bottom_have_opposite_spins": false}, "structure": {"cell": {"a": 8.308, "b": 8.732, "c": 10.022, "alpha": 118.86, "beta": 100.99, "gamma": 92.31}, "sites": [["V", "2i", 0.1165, 0.0024, 0.1473], ["H", "2i", 0.0037, 0.6431, 0.264], ["H", "2i", 0.051, 0.3919, 1.0063], ["H", "2i", 0.1067, 0.4352, 0.6416], ["H", "2i", 0.1738, 0.52, 0.8458], ["H", "2i", 0.1073, 0.7223, 0.6382], ["H", "2i", 0.1892, 0.4359, 0.1832], ["H", "2i", 0.1776, 0.8343, 0.4468], ["H", "2i", 0.1989, 0.1672, 0.571], ["H", "2i", 0.2608, 0.4875, 1.0518], ["H", "2i", 0.2438, 0.8051, 0.8252], ["H", "2i", 0.3077, 0.6631, 0.653], ["H", "2i", 0.3633, 0.7481, 0.4718], ["H", "2i", 0.3707, -0.0335, 0.5048], ["H", "2i", 0.4299, 0.2889, 0.1817], ["H", "2i", 0.4392, 0.399, 0.6886], ["H", "2i", 0.4469, 0.4302, 0.8773], ["H", "2i", 0.4337, -0.022, 0.7601], ["H", "2i", 0.4174, 0.071, 1.0275], ["H", "2i", 0.4913, 0.251, 1.0092], ["H", "2i", 0.4966, 0.2327, 0.7323], ["C", "2i", 0.1199, 0.4005, 0.7337], ["C", "2i", 0.1787, 0.3931, 1.0595], ["C", "2i", 0.2302, 0.256, 0.6987], ["C", "2i", 0.2252, 0.2084, 0.9833], ["C", "2i", 0.2368, 0.7712, 0.7039], ["C", "2i", 0.304, 0.8665, 0.5181], ["C", "2i", 0.3057, 0.9264, 0.6894], ["C", "2i", 0.4023, 0.2053, 1.0547], ["C", "2i", 0.4145, 0.3322, 0.7524], ["P", "2i", 0.184, 0.1054, 0.7665], ["O", "2i", 0.0024, 0.9679, 0.2905], ["O", "2i", 0.1083, 0.0933, 0.9976], ["O", "2i", 0.239, 0.8595, 0.1008], ["Cl", "2i", 0.2564, 0.2659, 0.3628]], "relaxed_in": "r²SCAN+rVV10", "starting_structure": "a measured one from the Crystallography Open Database"}, "ground_state": {"method": "r²SCAN+rVV10", "program": "our DFT code", "energy_above_hull_meV_per_atom": 85, "magnetic_order": "ferromagnetic", "kind_of_order_is_decided_in_this_method": false}, "notes_on_the_results": {"notes": ["What a shell has below the lowest energy that is counted, as in the 2s bands of N, O and F, is left out, so its count can be short. That limit may run through a band here, so the marks and centres of P 3p may depend on it.", "The remaining notes are on the crystal's structure and ground state.", "The crystal's relaxation moved far from the starting structure.", "Its volume ends 8% smaller than in the measured structure from which it began. The calculation leaves out thermal and zero-point expansion.", "The magnetic order is undecided, since the lowest states are too close to rank with confidence."]}, "run_times": {"this_property": ["Our DFT code, r²SCAN+rVV10 single point with density of states (70 atoms, 36 k-points, 7×7×7 k-mesh for the density of states, spin-polarised): 22 min on 16 vCPUs (Intel Xeon)."]}}